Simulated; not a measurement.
{"property": "how strain changes a point defect's energies", "host": "rock-salt TiC", "formula": "TiC", "defect": "Ta on a site of Ti", "symbol": "Ta_Ti", "method": "Plane-wave PAW DFT, in a supercell of 128 sites with 6×6×6 k-points, Methfessel–Paxton smearing of 0.2 eV and the defect's own symmetry, at 0 K and without vibrations, dispersion or spin–orbit coupling. It started on that site and was rattled and relaxed, and no other site was searched. PBEsol relaxed the atoms to 0.005 eV/Å without strain, and to 0.01 at each strain of the series. r²SCAN and RPBE each moved the atoms again, without strain. Each method has its own lattice and elastic constants, and its cutoff's middle is 390 eV in PBEsol, 450 eV in r²SCAN and 390 eV in RPBE. Each relaxed cell was searched for lower electronic states of that symmetry. A strained one starts from the unstrained structure and magnetic order, so another form may come lower under strain. Dipoles come from the stress less the perfect supercell's, averaged over the defect's own symmetry.", "known_error": "On about 4×4×4 k-points the main method (PBEsol, or RPBE in Fe, Co and Ni) missed 63 measured volumes of solutes and vacancies in elemental metals by just over 25% of their mean size on average, with every clear sign right, which narrowly fails a mark that was set beforehand. It was worst in iron and for both vacancies that were checked, whose contractions came out about twice the measured ones. No compound was checked. The series' departures from straight lines depend on the k-mesh, and are unsure.", "definitions": "Strain and stress are positive in tension. The conventional cell's a lies along x and its b in the plane of x and y, and tensors are listed as xx, yy, zz, yz, xz and xy. The elastic dipole is minus the formation energy's slope in the strain, with the atoms' chemical potentials fixed. The relaxation volume is that energy's slope in the pressure, where 1 Å³ is 6.24 meV/GPa. It's the crystal's change of volume at a fixed number of sites. An atom's listed neighbours are only its nearest, and may leave out bonds that are over about a tenth longer. Under biaxial strain the crystal is a film on the named plane with a free face, and under uniaxial stress a bar along the named direction with free sides, both by linear elasticity.", "notes": [], "host_crystal": {"space_group": "Fm-3m", "a_b_c_Å": {"PBEsol": [4.293, 4.293, 4.293], "r²SCAN": [4.327, 4.327, 4.327], "RPBE": [4.359, 4.359, 4.359]}, "volume_per_atom_Å3": {"PBEsol": 9.89, "r²SCAN": 10.13, "RPBE": 10.36}, "bulk_modulus_GPa": {"PBEsol": 268, "r²SCAN": 263, "RPBE": 238}, "elastic_constants_in_PBEsol_GPa": {"C11": 556, "C12": 124, "C44": 173}}, "structure_in_PBEsol": {"point_group_within_0.04_Å": "m-3m", "in_words": "One Ta has 6 C at 2.17 Å, and lies on a site of Ti, which in the perfect crystal has 6 neighbours at a mean 2.15 Å.", "nearest_atoms_Å": ["Ta 0.00 0.00 0.00", "C 2.17 0.00 0.00", "C 0.00 0.00 -2.17", "C 0.00 0.00 2.17", "C 0.00 -2.17 0.00", "C 0.00 2.17 0.00", "C -2.17 0.00 0.00"]}, "Bader_charges_and_volumes_in_PBEsol": "Ta +1.90 e and 10.7 Å³; the perfect host's C -1.66 e and 11.8 Å³; the perfect host's Ti +1.66 e and 8.0 Å³", "elastic_dipole_eV": {"PBEsol": [3.9, 3.9, 3.9, 0.0, 0.0, 0.0], "r²SCAN": [3.6, 3.6, 3.6, 0.0, 0.0, 0.0], "RPBE": [3.3, 3.3, 3.3, 0.0, 0.0, 0.0]}, "relaxation_volume_Å3": {"PBEsol": 2.4, "r²SCAN": 2.2, "RPBE": 2.2}, "slopes_of_the_formation_energy": {"meV_per_%_of_biaxial_strain": {"(0 0 1)": {"PBEsol": -61, "r²SCAN": -54, "RPBE": -50}}, "meV_per_%_of_strain_under_uniaxial_stress": {"[1 0 0]": {"PBEsol": -25, "r²SCAN": -22, "RPBE": -20}}}, "agreement_of_the_methods": "Each of the defect's volumes and slopes has 3 methods. Of the 3 that aren't close to zero, they agree on every sign, and their range is a median 18% of the largest size.", "series_in_PBEsol": {"hydrostatic_pressure": {"volume_change_%": [-1.5, 0.0, 1.5], "pressure_GPa": [4.15, 0.0, -3.89], "defect": {"change_in_formation_energy_meV": [62, 0, -57], "mean_distance_from_Ta_to_its_6_nearest_C_Å": [2.156, 2.165, 2.174]}}, "biaxial_strain_on_(0 0 1)": {"strain_%": [-2.0, -1.0, 0.0, 1.0, 2.0], "stress_GPa": [-14.02, -6.61, 0.0, 5.9, 11.16], "volume_change_per_unit_strain": 1.55, "defect": {"change_in_formation_energy_meV": [148, 68, 0, -55, -98], "mean_distance_from_Ta_to_its_6_nearest_C_Å": [2.146, 2.156, 2.165, 2.175, 2.184]}}, "uniaxial_stress_along_[1 0 0]": {"strain_%": [-1.0, 0.0, 1.0], "stress_GPa": [-5.38, 0.0, 4.84], "volume_change_per_unit_strain": 0.64, "defect": {"change_in_formation_energy_meV": [28, 0, -22], "mean_distance_from_Ta_to_its_6_nearest_C_Å": [2.161, 2.165, 2.169]}}}, "run_times": ["PBEsol relaxation, in the DFT code (128 atoms): 40 s on 32 vCPUs (Intel Xeon).", "PBEsol relaxation and search for lower states of the perfect supercell, in the DFT code (128 atoms): 54 s on 32 vCPUs (AMD EPYC).", "PBEsol relaxation and search for lower states, in the DFT code (128 atoms): 310 s on 32 vCPUs (Intel Xeon).", "PBEsol relaxations and searches for lower states under strain of the perfect supercell, in the DFT code, 3 runs (128 atoms): 163 to 793 s each on 32 vCPUs (AMD EPYC).", "PBEsol relaxations and searches for lower states under strain, in the DFT code, 3 runs (128 atoms): 654 to 1,121 s each on 32 vCPUs (AMD EPYC, AMD EPYC 9755, Intel Xeon).", "r²SCAN relaxation and search for lower states of the perfect supercell, in the DFT code (128 atoms): 128 s on 32 vCPUs (AMD EPYC).", "r²SCAN relaxation and search for lower states, in the DFT code (128 atoms): 262 s on 32 vCPUs (AMD EPYC).", "RPBE relaxation and search for lower states of the perfect supercell, in the DFT code (128 atoms): 79 s on 32 vCPUs (AMD EPYC).", "RPBE relaxation and search for lower states, in the DFT code (128 atoms): 276 s on 32 vCPUs (AMD EPYC)."]}